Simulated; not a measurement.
{"formula": "CaMgGe2O6", "space_group": "C2/c", "property": "point defect", "of": {"defect": "Ge on Mg's site"}, "method": {"name": "r²SCAN supercell at one k-point, searched from several starting structures in PBEsol, corrected for its size, and set against HSE06's band edges", "program": "VASP 6.6.1, with our DFT code for the band edges and the permittivity, and pydefect 0.10.1 for the correction", "known_error": "This sort of defect wasn't checked systematically, but donors' levels deeper than 0.1 eV were 0.4 eV from measured ones on average, and anion vacancies' 0.6 eV; formation energies were 0.5 eV off for Schottky and Frenkel pairs, nearly all in halides, and a like calculation of neutral oxygen vacancies was 0.8 eV off."}, "notes": ["Charges from +2 to 0 were calculated, in a supercell of 80 atoms whose images lie 10.1 Å apart. There, at one mean-value k-point, away from Γ, VASP relaxed nine defect structures with PBEsol, and then, with r²SCAN, the best at each charge that the defect held. A relaxation stops, often at its first step in the second functional, once it is predicted to gain under 4 meV more in the first or 8 meV in the second, and that gain is counted. One that runs out of steps may have up to 50 meV left. The size correction (after Kumagai and Oba) uses a static permittivity of 8.4 to 9.5 by axis.", "The remaining notes are on the crystal's structure and ground state.", "The gap in r²SCAN is typically 20 to 30% too narrow, by our tests."], "caution": "Some of these results are doubtful; see the notes after them.", "values": {"host_band_gap_eV": 5.17, "stable_charges": [2, 0], "further_charges_may_be_stable": true, "transition_levels": [{"charges": "+2/0", "above_valence_band_eV": 3.76, "below_conduction_band_eV": 1.41}], "formation_energy_with_fermi_level_at_valence_band_top_eV": {"+2": -5.42, "+1": -1.46, "0": 2.1}, "formation_energy_with_fermi_level_in_mid_gap_eV": -0.25, "growth_for_these_energies": {"favours_the_defect": "most", "chemical_potentials_from_elements_at_0_K_eV": {"Ge": 0.0, "Mg": -3.63}, "in_equilibrium_with": ["elemental Ge", "solid CaGe₂O₅ from the Materials Project", "solid GeO₂ from the Materials Project"]}, "opposite_growth": {"chemical_potentials_from_elements_at_0_K_eV": {"Ge": -3.64, "Mg": -4.96}, "in_equilibrium_with": ["O₂ gas at 1000 K and 1 bar", "solid Mg₂GeO₄ from the Materials Project", "solid Ca₂GeO₄ from the Materials Project"], "adds_to_formation_energy_eV": 2.31}, "capture_of_a_carrier": {"charge_before": 0, "captures": "hole", "zero_phonon_line_eV": 3.56, "relaxation_energy_eV": 1.29, "mean_phonon_energy_meV": 59, "huang_rhys_factor": 21.9, "classical_barrier_to_nonradiative_capture_eV": 1.0, "emission_peak_if_radiative_eV": 2.27, "emission_width_at_300_K_eV": 0.72}}, "structure": {"cell": {"a": 10.124, "b": 8.95, "c": 5.432, "beta": 105.28}, "sites": [["Ca", "4e", 0, 0.1949, 0.25], ["Mg", "4e", 0, 0.5886, 0.25], ["Ge", "8f", 0.2156, 0.0991, 0.7727], ["O", "8f", 0.1081, 0.4089, 0.1333], ["O", "8f", 0.1355, 0.2633, 0.6591], ["O", "8f", 0.1411, 0.0286, 0.0144]], "relaxed_in": "r²SCAN", "starting_structure": "a calculated one from the Materials Cloud three-dimensional crystals database, as copied in the data set Massive Atomic Diversity"}, "ground_state": {"method": "r²SCAN", "program": "our DFT code", "energy_above_hull_meV_per_atom": 0, "magnetic_order": "none"}, "notes_on_the_results": {"notes": ["Aligned by the mean electrostatic potential, HSE06's valence-band top lies 0.80 eV below r²SCAN's, and its conduction-band bottom 0.31 eV above r²SCAN's, whose gap is 4.07 eV with the supercell's settings. Unless it is said below, a deep level stays put while those edges move, so its depth changes by that edge's shift.", "The level (+2/0) takes more than one electron at once (negative U), and there the charge +1 lies 0.20 eV higher.", "At a charge of +2, it has 6 O at 1.89 to 1.96 Å, where Mg had 6 O at 2.06 to 2.13 Å. At a charge of 0, it has 6 O at 2.10 to 2.38 Å, where Mg had 6 O at 2.06 to 2.13 Å.", "At a charge of 0 the defect can capture a hole from the valence-band top, which frees 3.56 eV. The atoms then move, by 3.0 amu^½ Å in mass-weighted distance, and give 1.29 eV to phonons, so the emission peaks at 2.27 eV. Of that relaxation, 0.36 eV is the correction for the cell's size, mostly for the ions' polarisation beyond it. The motion and its forces are only those within the cell. By the forces that set off that motion, the phonons' mean energy is 59 meV, and so the Huang–Rhys factor is 22. That makes the band 0.65 eV wide at half its height in the cold, and 0.72 eV at 300 K. The two states' parabolas cross 1.0 eV up, which is the classical barrier to capture without light. Any error in HSE06's gap passes into these energies. This capture is at the level (+1/0), 3.56 eV above the valence-band top and 1.61 eV below the conduction-band bottom. That isn't among the levels above, since the state at a charge of +1 misses being stable by 0.20 eV where it comes nearest. In that state, with one unpaired electron and 33% of the atoms' spin on one Ge, it has 6 O at 1.96 to 2.07 Å, where Mg had 6 O at 2.06 to 2.13 Å. Stiff modes rule the phonons' mean energy, so the Huang–Rhys factor is a lower bound. The hole is taken from its band's edge, though by this method it first traps itself in this crystal, by 0.79 eV, which would lower the zero-phonon line by as much. In our tests in GaN, this method's emission peaks were 0.15 to 0.9 eV too low.", "No run was made at a negative charge, since the search stops where PBEsol shows no level of the defect's own for more electrons, so such a state isn't ruled out.", "O₂ is taken as no richer than at 1000 K and 1 bar, and all else is at 0 K. With the Fermi level less than 2.71 eV above the valence-band top its energy is below zero, so it would form until it had pushed the Fermi level back.", "Only the nearest neighbours are listed, so longer bonds may be left out. HSE06 often makes so wide a gap too narrow, by a few tenths of an eV or, in the widest, by over 2 eV, so levels may lie further from one edge or both than is given, and one just inside the true gap may be missed. The edges' error also passes into the formation energies of charged states, and of those with a shallow or localised carrier."]}, "run_times": {"this_property": ["Our DFT code, r²SCAN single point (20 atoms, 48 k-points): 13 s on 4 vCPUs (AMD EPYC).", "Our DFT code, HSE06 single point with band energies (20 atoms, 30 k-points, bands at 1 k-point): 58 s on 16 vCPUs (AMD EPYC).", "Our DFT code, r²SCAN single point with band energies (20 atoms, 90 k-points, bands at 4 k-points): 18 s on 4 vCPUs (AMD EPYC).", "Our DFT code, r²SCAN DFPT Γ-point phonons, permittivity and Born charges with their ground state (20 atoms, 48 k-points, further k-points of its own for the field's response): 53 s on 16 vCPUs (Intel Xeon).", "pydefect, finite-size charge corrections, 8 runs: 2 s each on 4 vCPUs (AMD EPYC), summing to 16 s.", "Its runs, timed or not, include those on the perfect crystal, and any on an element, but not those behind its hull of competing phases."]}}